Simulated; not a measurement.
{"material": "amorphous Hf₇₃Zr₂₂Ta₅ oxide", "family": "optical oxide films and glasses", "design": {"base": "Hf", "second": "Zr", "second_percent": 22, "third": "Ta", "third_percent": 5, "fourth": null, "fourth_percent": 0}, "nominal_atomic_percent": {"Hf": 24.13, "O": 66.94, "Ta": 1.65, "Zr": 7.27}, "method": "One cell of this glass, which learned potentials quenched from the melt and DFT then relaxed. One cell's values scatter about the glass's. Springs kept the hot anions from pairing. So fast a quench leaves more disorder than a real glass has, and the composition may really crystallise or unmix. VASP then calculated the cells in r²SCAN+rVV10 at one k-point, without spin. A cell counts as relaxed if no force is over 0.15 eV/Å. A learned potential proposes how the ions follow a strain or a field, and directions in which it slides are pinned. That can leave one cell's modulus a fifth too high. The moduli are Voigt's averages, an upper bound. Neighbours are counted within 1.32 times the cation's usual distance to its three nearest anions, and their means are over the cations. The mean bond length averages each kind of bond's median. The formation energy is from the elements' crystals and molecules, whose runs had their own cutoff and k-meshes, with no correction. The electrons' responses are plain r²SCAN's. The spectrum is of independent electrons on a finer mesh, with the empty bands raised by HSE06's shift. Tauc's line is fitted where α is 30,000 to 200,000 per cm, and no gap is given where it ends well below the cells' lowest transitions. The index is at 633 nm, from ε∞ in a finite field, with that spectrum's dispersion.", "check_against_measurements": {"summary": "Against measurements on dense films and bulk glasses of oxides and oxynitrides, this method's mean error, and its root-mean-square error in a change, were: density 1% low and 5% (45 cases); Young's modulus 18% low and 21% (29 cases); index 1% high and 3% (34 cases); dielectric constant κ 3% low and 37% (76 cases); Tauc gap 13% low and 23% (31 cases, and 1 with no value). Over amorphous materials of all sorts, they were 1% high and 2% for 50 bond lengths, and 1% high and 13% for 53 coordination numbers. No formation energy or thermal conductivity was compared.", "properties": {"density": {"bar": "met", "least_change_taken_as_resolved": "12%"}, "Young's modulus": {"bar": "missed, with an error in a change of 21% (23% among films), against a bar of 11% and 64% for predicting no change", "least_change_taken_as_resolved": "26%"}, "refractive index": {"bar": "missed, with an error in a change of 4.1% among films, against a bar of 3.5% and 19% for predicting no change", "least_change_taken_as_resolved": "7%"}, "dielectric constant κ": {"bar": "missed, with an error in a change of 37% (45% among films), against a bar of 15% and 90% for predicting no change", "least_change_taken_as_resolved": "57%"}, "Tauc gap": {"bar": "missed, with an error in a change of 23%, against a bar of 9% and 39% for predicting no change", "least_change_taken_as_resolved": "26%"}, "mean bond length": {"bar": "missed, with an error in a change of 2.7% among films, against a bar of 2% and 22% for predicting no change", "least_change_taken_as_resolved": "4%"}, "mean coordination number": {"bar": "missed, with an error in a change of 13% (15% among films), against a bar of 10% and 69% for predicting no change", "least_change_taken_as_resolved": "17%"}}}, "atoms_in_the_cell": {"Hf": 25, "O": 66, "Zr": 8}, "density_g_per_cm3": 8.881, "youngs_modulus_gpa": 151.986, "mean_coordination": 6.727, "mean_bond_length_angstrom": 2.127, "formation_energy_ev_per_atom": -3.718, "static_dielectric_constant": 21.567, "refractive_index": 2.159, "tauc_gap_ev": 5.026, "bulk_modulus_gpa": 135.408, "shear_modulus_gpa": 57.88, "electronic_dielectric_constant": 4.518, "hse06_gap_between_levels_at_gamma_ev": 4.69, "failures": [], "structure_from_the_learned_potential": {"cubic_cell_side_angstrom": 10.543, "positions_angstrom": {"Hf": [[5.465, 10.147, 1.545], [7.275, 6.941, 10.088], [0.188, 6.998, 10.323], [9.846, 10.435, 4.64], [5.937, 5.14, 4.639], [4.363, 2.584, 7.386], [6.735, 8.46, 4.437], [8.587, 5.373, 1.794], [1.19, 7.845, 6.982], [5.778, 9.5, 8.714], [2.101, 4.864, 5.147], [0.475, 7.485, 3.711], [8.526, 9.401, 1.344], [3.21, 7.606, 0.04], [1.749, 10.019, 1.906], [3.809, 7.336, 3.303], [9.14, 9.895, 8.528], [9.045, 3.661, 5.07], [5.236, 4.283, 10.325], [7.125, 2.38, 2.769], [4.231, 9.78, 6.101], [9.188, 4.478, 8.367], [2.532, 10.41, 8.847], [0.838, 2.324, 3.223], [1.839, 4.649, 8.515]], "O": [[10.454, 6.218, 1.984], [6.731, 5.382, 0.71], [6.239, 2.904, 0.968], [0.278, 4.063, 4.25], [3.845, 6.337, 1.514], [8.778, 3.271, 1.613], [2.519, 0.987, 3.16], [9.189, 5.6, 10.315], [4.657, 8.203, 7.329], [4.926, 1.265, 5.684], [5.388, 1.079, 2.926], [9.424, 8.55, 10.156], [0.463, 0.3, 8.477], [2.493, 1.91, 8.02], [1.632, 8.171, 9.039], [9.219, 2.789, 6.957], [7.288, 0.459, 8.286], [5.536, 4.387, 6.527], [0.24, 0.928, 1.791], [0.386, 8.928, 5.272], [3.982, 5.924, 4.958], [6.335, 9.626, 6.262], [0.854, 3.406, 1.432], [9.84, 8.247, 7.505], [0.411, 3.296, 9.206], [7.223, 2.577, 4.98], [2.078, 6.1, 3.358], [4.639, 8.943, 4.353], [10.029, 9.236, 2.772], [8.998, 0.49, 10.28], [7.494, 0.734, 1.564], [3.98, 9.074, 9.573], [0.206, 5.958, 8.408], [0.798, 6.491, 5.47], [7.817, 10.424, 4.459], [4.444, 0.397, 7.909], [3.87, 8.923, 1.667], [9.369, 1.918, 3.823], [2.301, 0.278, 0.202], [5.135, 6.444, 9.47], [8.183, 7.344, 1.427], [6.848, 9.104, 2.55], [0.807, 1.303, 5.222], [5.858, 6.807, 3.456], [6.609, 8.877, 0.042], [6.393, 6.798, 5.993], [2.12, 8.604, 3.483], [5.433, 0.476, 10.299], [9.222, 0.242, 6.572], [2.646, 6.165, 7.218], [8.499, 3.006, 9.571], [7.465, 8.323, 8.317], [3.64, 3.759, 0.739], [1.954, 5.789, 10.326], [5.793, 2.854, 8.904], [1.102, 3.923, 6.776], [1.457, 8.146, 0.992], [3.342, 3.246, 5.72], [8.571, 7.708, 4.82], [5.388, 3.616, 3.427], [7.585, 5.755, 8.388], [7.869, 4.727, 3.678], [2.38, 9.528, 6.839], [8.944, 5.216, 6.362], [3.845, 4.344, 8.529], [2.567, 3.601, 3.407]], "Zr": [[4.742, 6.131, 7.376], [7.267, 0.89, 6.124], [10.071, 2.318, 0.297], [7.071, 1.656, 10.115], [2.296, 4.829, 1.68], [0.561, 1.877, 7.127], [4.031, 2.213, 3.987], [8.28, 7.068, 6.763]]}}, "structure_relaxed_by_dft": {"cubic_cell_side_angstrom": 10.532, "positions_angstrom": {"Hf": [[5.464, 10.138, 1.547], [7.289, 6.959, 10.084], [0.19, 6.995, 10.308], [9.834, 10.41, 4.631], [5.94, 5.136, 4.632], [4.37, 2.586, 7.381], [6.721, 8.459, 4.438], [8.581, 5.338, 1.772], [1.185, 7.827, 6.978], [5.767, 9.502, 8.7], [2.092, 4.855, 5.142], [0.467, 7.473, 3.706], [8.51, 9.386, 1.337], [3.215, 7.599, 0.03], [1.75, 10.001, 1.914], [3.806, 7.324, 3.299], [9.12, 9.889, 8.511], [9.037, 3.661, 5.065], [5.221, 4.289, 10.324], [7.116, 2.366, 2.764], [4.222, 9.785, 6.092], [9.188, 4.471, 8.357], [2.528, 10.413, 8.843], [0.834, 2.315, 3.219], [1.846, 4.65, 8.506]], "O": [[10.452, 6.186, 1.977], [6.745, 5.377, 0.692], [6.227, 2.918, 0.975], [0.276, 4.068, 4.228], [3.835, 6.322, 1.514], [8.775, 3.233, 1.601], [2.522, 0.981, 3.154], [9.207, 5.566, 10.298], [4.643, 8.203, 7.316], [4.946, 1.278, 5.682], [5.38, 1.08, 2.93], [9.368, 8.503, 10.127], [0.452, 0.317, 8.489], [2.495, 1.914, 8.011], [1.628, 8.17, 9.041], [9.206, 2.769, 6.945], [7.282, 0.468, 8.276], [5.541, 4.384, 6.522], [0.225, 0.904, 1.819], [0.384, 8.906, 5.281], [3.977, 5.92, 4.96], [6.32, 9.624, 6.26], [0.851, 3.383, 1.421], [9.83, 8.242, 7.505], [0.419, 3.3, 9.182], [7.223, 2.587, 4.963], [2.073, 6.097, 3.359], [4.634, 8.937, 4.346], [10.011, 9.206, 2.777], [8.985, 0.457, 10.286], [7.468, 0.729, 1.56], [3.975, 9.076, 9.556], [0.213, 5.963, 8.387], [0.795, 6.478, 5.468], [7.8, 10.423, 4.448], [4.44, 0.403, 7.898], [3.864, 8.906, 1.658], [9.363, 1.916, 3.839], [2.277, 0.283, 0.205], [5.115, 6.457, 9.468], [8.193, 7.324, 1.425], [6.846, 9.089, 2.55], [0.815, 1.29, 5.204], [5.85, 6.8, 3.451], [6.615, 8.889, 0.048], [6.391, 6.795, 5.981], [2.119, 8.595, 3.488], [5.42, 0.482, 10.291], [9.218, 0.222, 6.56], [2.639, 6.162, 7.214], [8.507, 2.986, 9.551], [7.444, 8.322, 8.301], [3.611, 3.756, 0.729], [1.952, 5.785, 10.304], [5.79, 2.861, 8.906], [1.092, 3.919, 6.764], [1.448, 8.137, 0.994], [3.339, 3.248, 5.722], [8.565, 7.708, 4.814], [5.384, 3.616, 3.431], [7.594, 5.767, 8.388], [7.869, 4.726, 3.669], [2.379, 9.519, 6.848], [8.934, 5.204, 6.363], [3.851, 4.35, 8.52], [2.561, 3.596, 3.405]], "Zr": [[4.737, 6.14, 7.36], [7.254, 0.902, 6.115], [10.084, 2.29, 0.273], [7.059, 1.664, 10.111], [2.27, 4.829, 1.681], [0.567, 1.875, 7.111], [4.025, 2.216, 3.984], [8.277, 7.059, 6.762]]}}, "run_times": ["melt and quench on the learned potential PET-MAD-S 1.6 (with VASP's single points, to correct its pressure), 6 runs (99 to 100 atoms): 7,306 to 8,116 s each on 4 vCPUs (AMD EPYC).", "r²SCAN+rVV10 relaxation in VASP, 6 runs (99 to 100 atoms): 319 to 605 s each on 16 vCPUs (AMD EPYC, Intel Xeon).", "r²SCAN response to a field in VASP, 4 runs (99 to 100 atoms): 978 to 2,168 s each on 16 vCPUs (AMD EPYC, Intel Xeon).", "r²SCAN+rVV10 force constants in VASP, 4 runs (99 to 100 atoms): 461 to 922 s each on 16 vCPUs (AMD EPYC, Intel Xeon).", "r²SCAN+rVV10 elastic constants in VASP, 6 runs (99 to 100 atoms): 828 to 1,712 s each on 16 vCPUs (AMD EPYC, Intel Xeon).", "HSE06 levels in VASP, 4 runs (99 to 100 atoms): 268 to 457 s each on 16 vCPUs (AMD EPYC, Intel Xeon).", "r²SCAN optical spectrum in VASP, 4 runs (99 to 100 atoms): 817 to 1,186 s each on 16 vCPUs (AMD EPYC)."]}